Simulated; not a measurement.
{"property": "binding energies and charge levels of a defect pair", "host": "silicon", "formula": "Si", "space_group": "Fd-3m", "defect": "Zn on a site of Si next to an interstitial Fe", "symbol": "Zn_Si–Fe_i", "method": "The defects' values and the gaps are calculated by DFT, and not measured. The main ones are the hybrid HSE06's, with r²SCAN's beside them where those were obtained. The program is the DFT code (and for some runs version 0.2.0), a plane-wave PAW code, at 420 eV, with one mean-value k-point in each supercell. In every functional the cell is held at r²SCAN's lattice, and the host's sites and the distances between them are r²SCAN's. At each charge r²SCAN relaxed many starts in the small cell (sites, bonds made or broken, spins and random moves), and the best of those in the main cell. HSE06 then relaxed the best few at the charges that might be stable, with further starts where a carrier might settle on one atom. In the main cell the lowest states' energies add r²SCAN's change from that k-point to a 2×2×2 mesh. Charged cells have Kumagai and Oba's correction (Phys. Rev. B 89, 195205), by our own code, with the static permittivity. Band edges are the perfect crystal's in the same functional, a hybrid's from a coarse mesh plus r²SCAN's change to a fine one, and they aren't shifted to the measured gap. As a check of the size, r²SCAN's lowest structures were relaxed again in the large cell. There is no spin–orbit coupling, dispersion term or vibrational energy. Each run's spin is collinear and fixed. Open shells with no net spin were tried only on dangling bonds in a covalent crystal, or where some moments had turned over by themselves. Holes on separate anions were mostly tried only with parallel spins, so their net spin is undecided.", "known_error": "Against 60 measured levels of pairs, most of them in Si and none a deep one in an oxide, this method's HSE06 missed by 0.09 eV on average and by at most 0.42, so close levels or spins may be in the wrong order, and 14 of the 60 came out metastable or at or beyond a band's edge. Against 18 measured binding energies HSE06 missed by 0.21 eV on average and by at most 0.74, nearly always binding too strongly. Other functionals' values weren't checked against measurements. Levels in wide-gap oxides and nitrides are probably less sure, since they move with the share of exact exchange. The large cell moved about 95% of r²SCAN's levels and bindings by 0.09 eV or less, though it tends to move a layered host's further. Searching 61 defects again, with three times the random moves, found a lower state in HSE06 for 5 of them, by 0.2 to 0.5 eV, and at 7 of 183 stable charges.", "definitions": "The two parts are nearest neighbours of their kinds of site, and an interstitial lies beside its partner or on an atom beside it. A binding energy is the separate parts' energy less the pair's, so it's positive where they attract. At a fixed charge the parts share it in the cheapest way that their counted states allow, which may leave a hole (h⁺) or an electron (e⁻) to the crystal. At a given Fermi level each has its own stable charge, and electrons come and go at that level. A neutral defect is the lowest of its neutral state and its charged ones with their carriers given to the crystal, at the band's edge or self-trapped. Each charge has the lowest sites, shape and spin that were found for it, so a level may join states on unlike sites. Levels are thermodynamic. Stable charges, structures and unlabelled values are HSE06's. A level at or just beyond an edge is of a localised state, and may lie inside the real gap, above all where HSE06's is too narrow. Another functional's values are for the same charges, from its own valence band, and may lie outside its own gap. They're left out where no such state was obtained in it, or its lowest isn't counted. A state isn't counted if a carrier has over 30% of its weight spread on the far half of the atoms, so shallow, hydrogen-like levels are missing, and such a donor or acceptor shows as charged across the gap. Nor is one in which the host breaks down at an extreme charge, by joining its anions with more holes than the parts bring or by further atoms leaving their sites, though most that have a milder charge's shape do count, as do most pairs with v_O at +2. Such states weren't searched in full. A state's energy is its cell's less the perfect cell's, with its electrons exchanged at the valence band's top and no reservoir for its atoms. Its nearest atoms are in Å from its middle. An atom's moment is the spin in its share of the cell, which can be a neighbour's dangling bond's. A small v is a vacancy.", "notes_with_values_in_HSE06_unless_they_name_another_method": ["Some of these results are doubtful; see the notes after them."], "band_gap_eV": {"HSE06": 1.14, "r2SCAN": 0.77}, "binding_energies": {"at_fixed_charge": [{"reaction": "Zn_Si(-1) + Fe_i(+1) → Zn_Si–Fe_i(0)", "binding_eV": {"HSE06": 1.44, "r2SCAN": 1.35, "r2SCAN_in_the_large_cell": 1.34}}, {"reaction": "Zn_Si(-2) + Fe_i(+1) → Zn_Si–Fe_i(-1)", "binding_eV": {"HSE06": 1.3, "r2SCAN": 1.31, "r2SCAN_in_the_large_cell": 1.31}}], "by_fermi_level_in_HSE06": [{"fermi_level": "the valence band's top", "reaction": "Zn_Si(0) + Fe_i(+1) + e⁻ → Zn_Si–Fe_i(0)", "binding_eV": {"HSE06": 1.13}}, {"fermi_level": "mid-gap", "reaction": "Zn_Si(-1) + Fe_i(+1) → Zn_Si–Fe_i(0)", "binding_eV": {"HSE06": 1.44}}, {"fermi_level": "the conduction band's bottom", "reaction": "Zn_Si(-2) + Fe_i(0) → Zn_Si–Fe_i(-1) + e⁻", "binding_eV": {"HSE06": 0.88}}], "between_neutral_defects_in_HSE06": {"binding_eV": {"HSE06": 1.86}, "with_their_carriers_in_the_crystal": []}}, "stable_charges_in_HSE06": [0, -1], "charge_transition_levels": [{"transition": "(0/-1)", "above_valence_band_eV": {"HSE06": 0.77, "r2SCAN": 0.49, "r2SCAN_in_the_large_cell": 0.5}, "below_conduction_band_in_HSE06_eV": 0.37}], "levels_at_or_just_beyond_an_edge_in_HSE06": [{"transition": "(+1/0)", "above_valence_band_eV": {"HSE06": 0.0, "r2SCAN": -0.06, "r2SCAN_in_the_large_cell": -0.02}, "below_conduction_band_in_HSE06_eV": 1.14}], "parts_alone": {"Zn_Si": {"stable_charges_in_HSE06": [0, -1, -2], "charge_transition_levels": [{"transition": "(0/-1)", "above_valence_band_eV": {"HSE06": 0.32, "r2SCAN": 0.18, "r2SCAN_in_the_large_cell": 0.2}, "below_conduction_band_in_HSE06_eV": 0.83}, {"transition": "(-1/-2)", "above_valence_band_eV": {"HSE06": 0.63, "r2SCAN": 0.45, "r2SCAN_in_the_large_cell": 0.46}, "below_conduction_band_in_HSE06_eV": 0.52}], "levels_at_or_just_beyond_an_edge_in_HSE06": [{"transition": "(+1/0)", "above_valence_band_eV": {"HSE06": 0.01, "r2SCAN": -0.06, "r2SCAN_in_the_large_cell": -0.04}, "below_conduction_band_in_HSE06_eV": 1.14}]}, "Fe_i": {"stable_charges_in_HSE06": [1, 0], "charge_transition_levels": [{"transition": "(+1/0)", "above_valence_band_eV": {"HSE06": 0.73, "r2SCAN": 0.14, "r2SCAN_in_the_large_cell": 0.14}, "below_conduction_band_in_HSE06_eV": 0.41}]}}, "states": [{"method": "HSE06, with r²SCAN's change to the finer mesh in its energy", "charge": 2, "stable_for_fermi_levels_eV": null, "net_spin_μB": 2, "structure": "One Fe lies between the sites, with 1 Zn at 2.44 Å and 9 Si at 2.49 to 2.95 Å. One Zn lies on a 4-fold site of Si, with 4 Si at 2.28 to 2.56 Å and 1 Fe at 2.44 Å. Those two atoms are 2.44 Å apart. Its largest moments, in μB, are 3.06 on Fe and -0.15 on Si.", "energy_eV": {"HSE06": -7159.252}, "of_which_Kumagai_Oba_correction_eV": 0.463}, {"method": "HSE06, with r²SCAN's change to the finer mesh in its energy", "charge": 1, "stable_for_fermi_levels_eV": null, "net_spin_μB": 3, "structure": "One Fe lies between the sites, with 1 Zn at 2.43 Å and 9 Si at 2.47 to 2.96 Å. One Zn lies on a 4-fold site of Si, with 4 Si at 2.28 to 2.57 Å and 1 Fe at 2.43 Å. Those two atoms are 2.43 Å apart. Its largest moments, in μB, are 3.07 on Fe.", "energy_eV": {"HSE06": -7159.473}, "of_which_Kumagai_Oba_correction_eV": 0.148}, {"method": "HSE06, with r²SCAN's change to the finer mesh in its energy", "charge": 0, "stable_for_fermi_levels_eV": [0.0, 0.77], "net_spin_μB": 4, "structure": "One Fe lies between the sites, with 1 Zn at 2.41 Å and 9 Si at 2.48 to 2.91 Å. One Zn lies on a 4-fold site of Si, with 4 Si at 2.28 to 2.47 Å and 1 Fe at 2.41 Å. Those two atoms are 2.41 Å apart. Its largest moments, in μB, are 3.17 on Fe, 0.10 on Si and 0.10 on Si.", "energy_eV": {"HSE06": -7159.469}, "of_which_Kumagai_Oba_correction_eV": 0, "nearest_atoms": ["Fe 0.66 -0.76 -0.66", "Zn -0.66 0.76 0.66", "Si -1.99 2.05 2.00", "Si 0.83 1.97 -0.83", "Si 0.82 -0.79 1.90", "Si -1.89 -0.79 -0.82", "Si 2.26 -2.18 0.59", "Si -0.59 -2.18 -2.27", "Si 2.21 0.64 -2.21", "Si 0.82 -3.50 -0.82", "Si 0.82 -0.76 -3.57", "Si 3.57 -0.76 -0.82"], "next_state_found": {"method": "HSE06", "higher_by_eV": {"HSE06": 0.3}, "net_spin_μB": 4, "structure": "One Fe lies between the sites, with 9 Si at 2.36 to 2.86 Å and 1 Zn at 2.63 Å. One Zn lies on a 4-fold site of Si, with 4 Si at 2.35 to 2.48 Å and 1 Fe at 2.63 Å. Those two atoms are 2.63 Å apart. Its largest moments, in μB, are 3.10 on Fe, 0.15 on Si and 0.15 on Si."}}, {"method": "HSE06, with r²SCAN's change to the finer mesh in its energy", "charge": -1, "stable_for_fermi_levels_eV": [0.77, 1.14], "net_spin_μB": 3, "structure": "One Fe lies between the sites, with 9 Si at 2.45 to 2.81 Å and 1 Zn at 2.46 Å. One Zn lies on a 4-fold site of Si, with 4 Si at 2.28 to 2.42 Å and 1 Fe at 2.46 Å. Those two atoms are 2.46 Å apart. Its largest moments, in μB, are 2.79 on Fe.", "energy_eV": {"HSE06": -7158.696}, "of_which_Kumagai_Oba_correction_eV": 0.041, "nearest_atoms": ["Fe 0.71 -0.71 -0.71", "Zn -0.71 0.71 0.71", "Si -2.03 2.03 2.03", "Si -1.94 -0.77 -0.77", "Si 0.77 -0.77 1.94", "Si 0.76 1.94 -0.76", "Si 2.17 0.63 -2.17", "Si 2.17 -2.17 0.63", "Si -0.63 -2.17 -2.17", "Si 3.51 -0.76 -0.77", "Si 0.77 -0.77 -3.51", "Si 0.77 -3.51 -0.77"], "next_state_found": {"method": "HSE06, with r²SCAN's change to the finer mesh in its energy", "higher_by_eV": {"HSE06": 0.17}, "net_spin_μB": 3, "structure": "One Fe lies between the sites, with 9 Si at 2.40 to 2.82 Å and 1 Zn at 2.64 Å. One Zn lies on a 4-fold site of Si, with 4 Si at 2.36 to 2.44 Å and 1 Fe at 2.64 Å. Those two atoms are 2.64 Å apart. Its largest moments, in μB, are 2.71 on Fe."}}, {"method": "HSE06, with r²SCAN's change to the finer mesh in its energy", "charge": -2, "stable_for_fermi_levels_eV": null, "net_spin_μB": 2, "structure": "One Fe lies between the sites, with 9 Si at 2.39 to 2.74 Å and 1 Zn at 2.49 Å. One Zn lies on a 4-fold site of Si, with 4 Si at 2.31 to 2.41 Å and 1 Fe at 2.49 Å. Those two atoms are 2.49 Å apart. Its largest moments, in μB, are 2.44 on Fe.", "energy_eV": {"HSE06": -7157.082}, "of_which_Kumagai_Oba_correction_eV": 0.281}], "search": {"charges_tried": [-3, -2, -1, 0, 1, 2, 3, 4, 5], "r2SCAN_relaxations_in_the_small_cell": 518, "r2SCAN_relaxations_in_the_main_cell": 50, "HSE06_relaxations": 14}, "host_crystal": {"lattice": "relaxed in r²SCAN", "primitive_cell_Å": ["0.0000 2.7221 -2.7221", "-2.7221 -2.7221 0.0000", "0.0000 2.7221 2.7221"], "atoms_Å": ["Si -2.0415 0.6805 -2.0416", "Si -0.6805 2.0416 2.0416"], "static_permittivity_in_r2SCAN_xx_yy_zz": [11.7, 11.7, 11.7], "supercells": {"small": {"atoms": 64, "nearest_image_Å": 10.9}, "main": {"atoms": 216, "nearest_image_Å": 16.3, "matrix": [[-3, -6, -3], [-3, 0, 3], [-3, 0, -3]], "k_point": [0.23, -0.23, -0.25]}, "large": {"atoms": 512, "nearest_image_Å": 21.8}}}, "notes_on_the_results": {"notes_with_values_in_HSE06_unless_they_name_another_method": ["Zn_Si–Fe_i(+1) has another spin within 0.1 eV, so its spin is undecided.", "Zn_Si(+1) has another spin within 0.1 eV, so its spin is undecided."]}, "run_times": ["search of many r²SCAN relaxations, four at a time, in the small cell, 13 runs (64 to 65 atoms): 520 to 2,350 s each on 16 vCPUs (AMD EPYC).", "r²SCAN relaxation, in the main cell, 51 runs: 70 to 3,082 s each on 8 vCPUs (AMD EPYC, Intel Xeon).", "HSE06 band edges, in the primitive cell (2 atoms): 7 s on 32 vCPUs (AMD EPYC).", "r²SCAN band edges, in the primitive cell, 2 runs (2 atoms): 6 to 14 s each on 32 vCPUs (AMD EPYC).", "HSE06 relaxation, in the main cell, 15 runs: 7 to 912 s each on one H100.", "r²SCAN single point, in the main cell on 2×2×2 k-points, 24 runs: 87 to 476 s each on 16 vCPUs (AMD EPYC, Intel Xeon).", "r²SCAN single point, in the main cell, 8 runs: 156 to 209 s each on 8 vCPUs (AMD EPYC, Intel Xeon).", "r²SCAN relaxation, in the large cell: 113 s on 32 vCPUs (AMD EPYC).", "r²SCAN relaxation, in the large cell, 4 runs: 16 to 22 s each on one H100."]}